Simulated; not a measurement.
{"formula": "C10H18N2O6Zn2", "space_group": "P2_1/c", "property": "relaxed structure and formation energy", "method": {"name": "r²SCAN+rVV10", "program": "dft", "known_error": "On molecular and organic crystals with hydrogen in our tests, none with a Hubbard U, it put 14 formation energies 0.1 eV per atom below their measured enthalpies, and made volumes 5% too small, on average. Its competing phases and elements may have used any of our builds. Put on one zero, their energies agreed within 0.13 meV per atom in nine of ten, but about one magnetic run in fifty ended in another state."}, "notes": ["The hull is built from a list of measured and predicted phases of these elements, in the same method. Most of those were relaxed by a learned potential and then loosely by DFT, which in a few left the potential's cell as it was.", "The formation energy leaves out zero-point energy, which matters with so much hydrogen.", "An organic compound can lie far above the hull and still keep, since its bonds change only over high barriers.", "The groups are judged by their atoms' distances, and leave out bonds to metals.", "A label such as H1 counts that element's sites, in the structure's order.", "The formation energy is relative to N₂ molecules, H₂ molecules, hcp Zn, graphite and O₂ molecules.", "Our list of phases has no other structure of this formula, so none was compared.", "The gap in r²SCAN+rVV10 is typically 20 to 30% too narrow, by our tests."], "values": {"formation_energy_eV_per_atom": -0.518, "energy_above_hull_meV_per_atom": 108, "cohesive_energy_eV_per_atom": 4.44, "band_gap_eV": 5.07, "gap_is_direct": true, "least_direct_gap_eV": 5.07, "density_g_per_cm3": 2.17, "volume_Å3_per_atom": 7.91, "magnetic_order": "none", "covalent_groups_of_non_metals_per_formula_unit": {"C10H16N2O4": 1, "OH": 2}, "dimensions_of_bonding": 2, "is_polar": false, "nearest_neighbours_Å": {"H–O": 0.99, "H–C": 1.09, "C–O": 1.25, "N–C": 1.48, "Zn–O": 1.91}, "neighbours": {"N": "3 C (2 at 1.48 and 1 at 1.49 Å) and 1 Zn at 2.07 Å", "H1, H2, H4, H5, H6, H7, H8 and H9": "1 C at 1.09 to 1.10 Å", "H3": "1 O at 0.99 Å, facing 1 O at 1.70 Å (O–H···O 168°)", "Zn": "3 O (1 at 1.91, 1 at 1.92 and 1 at 1.96 Å) and 1 N at 2.07 Å [ZnO₃N tetrahedron, angles 99 to 120°]", "C1, C2 and C3": "2 H at 1.09 to 1.10 Å (109° apart), 1 N at 1.48 to 1.49 Å and 1 C at 1.51 to 1.52 Å (N–C–C 111 to 115°)", "C4": "2 O at 1.25 and 1.28 Å (122° apart) and 1 C at 1.52 Å", "C5": "2 H at 1.09 and 1.10 Å (106° apart) and 2 C at 1.52 Å (C–C–C 117°)", "O1": "1 H at 0.99 Å and 2 Zn at 1.91 and 1.92 Å (Zn–O–Zn 122°)", "O2": "1 C at 1.28 Å and 1 Zn at 1.96 Å (C–O–Zn 126°)", "O3": "1 C at 1.25 Å"}, "shortest_distances_of_other_pairs_Å": {"Zn–Zn": 3.35}, "lowest_mixture_of_other_formulas": [{"formula": "NH3·H2O", "space_group": "Pbca", "share_of_atoms": 0.368, "formation_energy_eV_per_atom": -0.675}, {"formula": "C", "share_of_atoms": 0.237}, {"formula": "H2O", "space_group": "R-3", "share_of_atoms": 0.158, "formation_energy_eV_per_atom": -1.067, "structure_is_from": "the Materials Project"}, {"formula": "CH4", "space_group": "I-43m", "share_of_atoms": 0.132, "formation_energy_eV_per_atom": -0.258, "structure_is_from": "the Materials Project"}, {"formula": "ZnO", "space_group": "P6_3mc", "share_of_atoms": 0.105, "formation_energy_eV_per_atom": -1.665, "structure_is_from": "the Materials Project"}], "energy_above_that_mixture_meV_per_atom": 108}, "structure": {"cell": {"a": 7.598, "b": 12.971, "c": 6.431, "beta": 108.49}, "sites": [["N", "4e", 0.1577, 0.0624, 0.1281], ["H", "4e", 0.0403, 0.042, 0.3776], ["H", "4e", 0.1079, 0.5749, 0.7776], ["H", "4e", 0.1891, 0.7484, 0.7326], ["H", "4e", 0.2195, 0.5652, 0.4612], ["H", "4e", 0.2322, 0.0569, 0.8393], ["H", "4e", 0.3403, 0.0923, 0.4408], ["H", "4e", 0.4006, 0.5153, 0.8065], ["H", "4e", 0.3742, 0.6139, 0.1739], ["H", "4e", 0.4887, 0.1114, 0.0507], ["Zn", "4e", 0.0645, 0.2136, 0.1007], ["C", "4e", 0.0431, 0.001, 0.2307], ["C", "4e", 0.1534, 0.0108, 0.9212], ["C", "4e", 0.3502, 0.0644, 0.2845], ["C", "4e", 0.4619, 0.2469, 0.2198], ["C", "4e", 0.4866, 0.1308, 0.2156], ["O", "4e", 0.0579, 0.7299, 0.1819], ["O", "4e", 0.3043, 0.2157, 0.7139], ["O", "4e", 0.4033, 0.6969, 0.7728]], "relaxed_in": "r²SCAN+rVV10", "before_relaxation": {"source": "a measured one from the Crystallography Open Database", "space_group": "P2_1/c", "cell": {"a": 7.705, "b": 13.169, "c": 6.581, "beta": 108.86}, "sites": [["N", "4e", 0.1542, 0.0642, 0.1246], ["H", "4e", 0.04, 0.0355, 0.3566], ["H", "4e", 0.0996, 0.5637, 0.765], ["H", "4e", 0.16, 0.73, 0.739], ["H", "4e", 0.2098, 0.5542, 0.4578], ["H", "4e", 0.2202, 0.0512, 0.851], ["H", "4e", 0.3426, 0.0907, 0.4166], ["H", "4e", 0.394, 0.502, 0.7989], ["H", "4e", 0.3961, 0.6166, 0.1921], ["H", "4e", 0.4757, 0.1134, 0.0695], ["Zn", "4e", 0.063, 0.2151, 0.093], ["C", "4e", 0.0426, 0.0023, 0.2261], ["C", "4e", 0.1512, 0.0117, 0.9229], ["C", "4e", 0.3469, 0.0669, 0.2788], ["C", "4e", 0.457, 0.2475, 0.2169], ["C", "4e", 0.4815, 0.1327, 0.2137], ["O", "4e", 0.0554, 0.7367, 0.1941], ["O", "4e", 0.3004, 0.2161, 0.7037], ["O", "4e", 0.4092, 0.698, 0.7677]]}}, "measured": ["Measured at 298 K: a = 7.705 Å, b = 13.169 Å, c = 6.581 Å and β = 108.86° (Li et al., CrystEngComm, 2010; COD 7238241). The relaxed volume is 4.9% smaller. In the measured cell, the relaxed fractional coordinates put every atom but H within 0.13 Å of its measured place, and every H within 0.35 Å. A measured place of H is often rough, above all where it was found with X-rays, which hardly see H and put it too near the atom that it is bonded to."], "notes_on_the_results": {"notes": ["DFT reaches this structure both by itself and after a learned potential has taken the relaxation's first steps. No distortion of lower symmetry was looked for, except any that an order of spins or orbitals brings, so the crystal may be unstable against one.", "Through its 1 N and 3 O, Zn shares corners with 2 Zn (Zn–O–Zn 122°). That count leaves out C.", "The strongest bonds, judged by their lengths, form layers, and the shortest contact between those is H–O at 1.70 Å. Between atoms other than H it is O–O at 2.68 Å.", "No moments survive from a start with parallel spins.", "The band gap is direct, at Γ."]}, "run_times": {"relaxation_and_ground_state": ["The learned potential PET-MAD, first guess at the structure, which DFT may not use (76 atoms): 26 s on 4 vCPUs (AMD EPYC).", "r²SCAN+rVV10 single point, 2 runs (76 atoms, 20 k-points, spin-polarised): 15 to 16 s each on 16 vCPUs (AMD EPYC).", "r²SCAN+rVV10 relaxation, 4 runs (76 atoms): from 19 s (12 k-points, 6 steps) to 55 s (20 k-points, 12 steps) on 16 vCPUs (AMD EPYC), summing to 2.1 min.", "r²SCAN+rVV10 single point with band energies, 2 runs (76 atoms, 20 k-points): 12 s (bands at 11 k-points) and 31 s (bands at 69 k-points) on 16 vCPUs (AMD EPYC).", "Together these used 55 vCPU-minutes."]}}